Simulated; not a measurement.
{"formula": "Ba2Au3ZnIn4", "space_group": "P-4m2", "property": "optical response and colour of a metal", "method": {"name": "r²SCAN", "program": "dft", "known_error": "In our tests on 21 metals, its reflectance near 633 nm missed the measured one by 4 percentage points in the median, but by 19 to 28 in copper, TiN and AuAl₂, and in an earlier test by 38 in VN."}, "notes": ["The spectrum is that of independent particles, without local fields or spin–orbit coupling. The free electrons' damping isn't calculated, but taken as 0.1 eV. The transitions between bands are smeared by 0.1 eV, and their lifetimes, which would smooth peaks and dips, are left out.", "A reflectance is a flat surface's at normal incidence, and the colour is that of its mirror reflection in daylight. They and ε are means over polarisations. The film is free-standing and has that mean ε, and the sunlight is AM1.5G. The sphere is far smaller than the wavelength, and a value for a range is a mean over photon energy.", "r²SCAN puts the filled d bands of Au too high, so any transitions from them begin too low, in a true metal by some tenths of an eV.", "The lowest plasmon is taken as the first energy at which ε₁ rises through zero with an ε₂ under 2, or under 5 if that zero is sharp. The strongest peak of energy loss can lie far higher. Over 8 eV ε₁ often grazes zero, so the plasmon can be many eV wide, and another zero could have counted. Its energy hasn't been tested against measurement."], "structure": {"cell": {"a": 4.796, "c": 11.375}, "sites": [["Ba", "2g", 0, 0.5, 0.2445], ["Au", "1a", 0, 0, 0], ["Au", "2g", 0, 0.5, 0.6318], ["Zn", "1b", 0.5, 0.5, 0], ["In", "1c", 0.5, 0.5, 0.5], ["In", "1d", 0, 0, 0.5], ["In", "2g", 0, 0.5, 0.876]], "relaxed_in": "r²SCAN", "starting_structure": "a calculated one from the Alexandria database"}, "values": {"unscreened_plasma_energy_of_free_electrons_eV": 4.64, "least_unscreened_plasma_energy_over_polarisations_eV": 3.8, "polarisation_of_plasmon_and_onset": "across c", "lowest_plasmon_eV": 10.2, "interband_onset_eV": null, "reflectance_percent": {"450 nm": 48, "550 nm": 66, "633 nm": 69, "650 nm": 68}, "permittivity_at_633_nm": {"ε1": -13, "ε2": 19}, "interband_ε2": {"0.5 eV": 48, "0.75 eV": 24, "1 eV": 24, "1.25 eV": 24, "1.5 eV": 25, "2 eV": 17, "3 eV": 8.0, "5 eV": 5.8}, "plasmonic_quality_−ε1/ε2_at_633_nm": 0.71, "colour_CIELAB": {"L*": 85, "a*": -2, "b*": 14, "C*": 14}, "sunlight_absorbed_by_an_opaque_piece_percent": 36, "daylight_through_a_10_nm_film_percent": 32, "width_of_hyperbolic_range_eV": 0.0, "absorption_of_a_small_sphere_in_water_um2_per_um3": {"400 to 700 nm": 24, "700 to 1350 nm": 5.4}, "mean_interband_ε2_from_800_to_2500_nm": 26}, "ground_state": {"method": "r²SCAN", "program": "dft", "energy_above_hull_meV_per_atom": 28, "magnetic_order": "none"}, "notes_on_the_results": {"notes": ["The free electrons' plasma energy is 4.64 eV (5.0 across c and 3.8 along c). The plasmon is given for light polarised across c, where the crystal conducts best. That polarisation's ε₁ first rises through zero at 1.46 eV, but with an ε₂ of 25 that is too damped to count as a plasmon. The lowest zero that is sharp, or has little loss, is the plasmon at 10.20 eV.", "For light polarised across c, the ε₂ of the transitions between bands is already over 1 at 0.3 eV, the lowest energy that is looked at, so no onset is given. A clear window, in which it stays under 1 just above the plasmon, is looked for only where the plasmon lies under 5 eV.", "At 633 nm, depending on the polarisation, it reflects 71% across c and 64% along c, a contrast of 7 points.", "The absorption of a small sphere of it in water has no strong, clear peak between 0.5 and 5 eV, but rises to 83 μm² per μm³ by 5 eV. The sphere's plasmon needs ε₁ near −3.5 and a small ε₂.", "From 2.79 eV to 3.74 eV, ε₁ is negative for one polarisation and positive for another, and that is the widest of several such stretches. But to count as hyperbolic it has to be larger in size than ε₂ in both, and no such range is 0.05 eV wide. Within that stretch it comes nearest at 3.64 eV, where ε is −3.1 + 6.4i across c and 1.2 + 9.0i along c."]}, "run_times": {"this_property": ["r²SCAN single point with independent-particle optics (10 atoms, 256 k-points, 128-point k-mesh for the optics, 157 bands, k·p interpolation between the k-points): 2.4 min on 4 vCPUs (AMD EPYC)."]}}